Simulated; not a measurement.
{"formula": "C15H13KN2OS2", "space_group": "P-1", "property": "effective masses", "method": {"name": "r²SCAN+rVV10 without spin–orbit coupling or phonons, as the bare bands' conductivity masses, averaged over each edge's carriers at 300 K", "program": "The DFT code and BoltzTraP2 26.3.1"}, "notes": ["A carrier's mass is the harmonic mean over directions.", "The distance to the next band is the least at one k-point, among the states within 0.1 eV of the edge.", "A density-of-states mass gives the effective density of states at 300 K, and can lie under the conductivity mass where a band isn't parabolic.", "Values are capped at 50 mₑ. A heavier mass is only rough, and the interpolation's noise can make it far too light.", "Coordinates of k are in the reciprocal axes of the conventional cell.", "The remaining notes are on the crystal's structure and ground state.", "The gap in r²SCAN+rVV10 is typically 20 to 30% too narrow, by our tests."], "caution": "Some of these results are doubtful; see the notes after them.", "values": {"electron_mass_mₑ": 5.2, "electron_masses_by_direction_mₑ": {"at 11° from [1−10]": 2.2, "at 13° from a": 8.0, "normal to the ab plane": "over 50"}, "electron_density_of_states_mass_mₑ": 8.1, "effective_density_of_conduction_states_at_300_K_per_cm3": 5.8e+20, "conduction_bottom_at": "near k = (−0.29, 0.13, 0.49)", "distance_to_the_next_conduction_band_eV": 0.05, "hole_mass_mₑ": 16, "hole_masses_by_direction_mₑ": {"at 2° from a": 6.0, "at 12° from b": "over 50", "at 2° from the normal to the ab plane": "over 50"}, "hole_density_of_states_mass_mₑ": 9.3, "effective_density_of_valence_states_at_300_K_per_cm3": 7.1e+20, "valence_top_at": "Γ", "distance_to_the_next_valence_band_eV": 0.1}, "structure": {"cell": {"a": 6.578, "b": 10.403, "c": 12.139, "alpha": 65, "beta": 91.43, "gamma": 79.62}, "sites": [["K", "2i", 0.1929, 0.4422, 0.1518], ["C", "2i", 0.241, 0.2652, 0.4923], ["C", "2i", 0.2482, 0.2439, 0.6159], ["C", "2i", 0.2585, 0.103, 0.7125], ["C", "2i", 0.2399, 0.1421, 0.466], ["C", "2i", 0.252, 0.3648, 0.6395], ["C", "2i", 0.2308, 0.0486, 0.326], ["C", "2i", 0.2568, 0.0032, 0.565], ["C", "2i", 0.2665, 0.9864, 0.688], ["C", "2i", 0.2491, 0.5057, 0.4253], ["C", "2i", 0.2542, 0.4964, 0.5439], ["C", "2i", 0.2497, 0.9069, 0.4174], ["C", "2i", 0.263, 0.8842, 0.5376], ["C", "2i", 0.2328, 0.862, 0.1224], ["C", "2i", 0.3221, 0.8151, 0.0288], ["C", "2i", 0.3751, 0.3857, 0.9147], ["O", "2i", 0.4217, 0.6628, 0.0895], ["N", "2i", 0.2267, 0.1629, 0.3483], ["N", "2i", 0.2409, 0.3956, 0.399], ["H", "2i", 0.1171, 0.8001, 0.1677], ["H", "2i", 0.1577, 0.9768, 0.077], ["H", "2i", 0.2645, 0.0918, 0.8057], ["H", "2i", 0.2203, 0.0697, 0.2301], ["H", "2i", 0.253, 0.3524, 0.7328], ["H", "2i", 0.1999, 0.8226, 0.9622], ["H", "2i", 0.2528, 0.6081, 0.348], ["H", "2i", 0.2811, 0.878, 0.7609], ["H", "2i", 0.2597, 0.5905, 0.5601], ["H", "2i", 0.2524, 0.8185, 0.3921], ["H", "2i", 0.2792, 0.7767, 0.6124], ["H", "2i", 0.3562, 0.8485, 0.1908], ["H", "2i", 0.4365, 0.8766, 0.9816], ["S", "2i", 0.2139, 0.2705, 0.9782], ["S", "2i", 0.3009, 0.5686, 0.8485]], "relaxed_in": "r²SCAN+rVV10", "starting_structure": "a measured one from the Crystallography Open Database"}, "ground_state": {"method": "r²SCAN+rVV10", "program": "dft", "energy_above_hull_meV_per_atom": 190, "magnetic_order": "none"}, "notes_on_the_results": {"notes": ["Electrons, whose edge lies at a point near k = (−0.29, 0.13, 0.49): 2.21 mₑ at 11° from [1−10], 7.98 at 13° from a and 1700 normal to the ab plane, with a harmonic mean of 5.19. Their density-of-states mass, with all bands and valleys, is 8.08 mₑ. At the edge's own wavevector, the next band lies 0.16 eV higher. Among the states within 0.1 eV of the edge, that vertical distance falls to about 0.05 eV.", "Holes, whose edge lies at Γ: 5.97 mₑ at 2° from a, 76 at 12° from b and 730 at 2° from the normal to the ab plane, with a harmonic mean of 16.5. Their density-of-states mass, with all bands and valleys, is 9.32 mₑ. At the edge's own wavevector, the next band lies 0.13 eV lower. Among the states within 0.1 eV of the edge, that vertical distance falls to about 0.10 eV."], "on_the_method": {"known_error": "We have no test on bands as narrow as its electrons' and holes', whose masses depend strongly on the functional, and whose real carriers often hop as small polarons."}}, "run_times": {"this_property": ["r²SCAN+rVV10 single point with band energies, 6 runs (68 atoms, 18 k-points): from 18 s (bands at 1 k-point) to 78 s (bands at 320 k-points) on 16 vCPUs (AMD EPYC), summing to 5.6 min.", "BoltzTraP2, band interpolation and Boltzmann transport (68 atoms, 6 bands, 546 irreducible k-points): 5 s on 4 vCPUs (AMD EPYC).", "Together these used 89 vCPU-minutes."]}}